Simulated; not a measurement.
{"formula": "Mn15O28", "space_group": "P-1", "property": "band gap", "method": {"name": "HSE06, without phonons or spin–orbit coupling", "program": "dft", "known_error": "In our tests on 44 magnetic insulators of 3d metals, HSE06 missed the measured gap, mostly an edge of absorption, by 0.7 eV on average, and was usually too wide."}, "notes": ["Whether the gap is direct is left open, since the calculated cell is nearly 14 copies of a smaller one, whose bands it folds together.", "The remaining notes are on the crystal's structure and ground state.", "r²SCAN+U can choose the wrong magnetic order, or give one to a crystal that really has none."], "values": {"band_gap_eV": 2.01, "gap_type": null, "least_direct_gap_eV": null, "sizes_of_the_largest_moments_within_atomic_spheres_μB": {"Mn": 3.55}}, "structure": {"cell": {"a": 7.769, "b": 8.211, "c": 8.754, "alpha": 103.44, "beta": 105.72, "gamma": 104.28}, "sites": [["Mn", "1a", 0, 0, 0], ["Mn", "1c", 0, 0.5, 0], ["Mn", "1f", 0.5, 0, 0.5], ["Mn", "2i", 0.0739, 0.7193, 0.7891], ["Mn", "2i", 0.1433, 0.4295, 0.5671], ["Mn", "2i", 0.2157, 0.1443, 0.351], ["Mn", "2i", 0.2986, 0.8636, 0.1464], ["Mn", "2i", 0.3661, 0.5775, 0.9309], ["Mn", "2i", 0.424, 0.286, 0.7088], ["O", "2i", 0.0365, 0.7484, 1.0048], ["O", "2i", 0.0451, 0.9401, 0.7931], ["O", "2i", 0.0956, 0.4933, 0.8123], ["O", "2i", 0.114, 0.6579, 0.5877], ["O", "2i", 0.1727, 0.2007, 0.5584], ["O", "2i", 0.1857, 0.3597, 0.3338], ["O", "2i", 0.246, 0.9157, 0.3498], ["O", "2i", 0.2619, 0.0792, 0.1443], ["O", "2i", 0.3131, 0.6287, 0.1385], ["O", "2i", 0.339, 0.8025, 0.9365], ["O", "2i", 0.3814, 0.345, 0.9216], ["O", "2i", 0.3998, 0.515, 0.723], ["O", "2i", 0.4488, 0.0579, 0.7053], ["O", "2i", 0.4739, 0.2278, 0.5037]], "relaxed_in": "r²SCAN+U (U = 1.7 eV on Mn)", "starting_structure": "a guess, made by putting other elements into another crystal's structure, and relaxing or resizing it with learned potentials"}, "ground_state": {"method": "r²SCAN+U", "program": "dft", "energy_above_hull_meV_per_atom": 65, "band_gap_eV": 0.83, "magnetic_order": "ferromagnetic"}, "run_times": {"this_property": ["HSE06 single point with band energies (43 atoms, 18 k-points, bands at 12 k-points, spin-polarised): 2.2 min on 32 vCPUs (AMD EPYC)."]}}